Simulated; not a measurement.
{"formula": "CsCdBr3", "space_group": "Pm-3m", "property": "relaxed structure and formation energy", "method": {"name": "r²SCAN+rVV10", "program": "dft", "known_error": "On compounds with a large volume per atom in our tests, it missed measured formation enthalpies by 0.06 eV per atom and volumes by 1.7% on average. Its competing phases and elements may have used one too. Put on one zero, their energies agreed within 0.13 meV per atom in nine of ten, but about one magnetic run in fifty ended in another state."}, "notes": ["A learned potential took the relaxation's first steps, and DFT finished it. No distortion of lower symmetry was looked for, except any that an order of spins or orbitals brings, so the crystal may be unstable against one.", "The hull is built from a list of measured and predicted phases of these elements, in the same method. Most of those were relaxed by a learned potential and then loosely by DFT, which in a few left the potential's cell as it was.", "The formation energy is relative to bcc Cs, hcp Cd and solid Br₂.", "A real form can lie above another if it is made at high pressure or temperature. DFT can also misrank two forms, as r²SCAN puts rutile above anatase, and hcp Co above bcc.", "The gap of a halide in r²SCAN+rVV10 is typically 25 to 35% too narrow, by our tests."], "values": {"formation_energy_eV_per_atom": -1.479, "energy_above_hull_meV_per_atom": 18, "cohesive_energy_eV_per_atom": 2.79, "band_gap_eV": 1.45, "gap_is_direct": false, "least_direct_gap_eV": 1.86, "density_g_per_cm3": 4.86, "volume_Å3_per_atom": 33.17, "magnetic_order": "none", "dimensions_of_bonding": 3, "is_polar": false, "nearest_neighbours_Å": {"Cd–Br": 2.75, "Cs–Br": 3.88}, "neighbours": {"Cs": "12 Br at 3.88 Å [CsBr₁₂ cuboctahedron]", "Cd": "6 Br at 2.75 Å [CdBr₆ octahedron]", "Br": "2 Cd at 2.75 Å (180° apart) and 4 Cs at 3.88 Å"}, "lowest_mixture_of_other_formulas": [{"formula": "Cs4Cd3Br10", "space_group": "I4/mmm", "share_of_atoms": 0.85, "formation_energy_eV_per_atom": -1.554, "structure_is_from": "Alexandria"}, {"formula": "CdBr2", "space_group": "P6_3mc", "share_of_atoms": 0.15, "formation_energy_eV_per_atom": -1.048, "structure_is_from": "the Materials Project"}], "energy_above_that_mixture_meV_per_atom": -1}, "measured": ["Measured on CsCdBr3 (hexagonal, P63/mmc): density 4.77 g/cm³.", "Measured on CsCdBr3 (P63/mmc): formation enthalpy -743 kJ/mol (powder, 298.1 K, solution calorimetry).", "Measured on CsCdBr3 (P63/mmc): formation enthalpy -1.54 eV/atom (powder, 298.1 K, solution calorimetry).", "Measured on CsCdBr3 (P63/mmc): optical gap 4.1 eV (experimental value quoted from earlier work).", "Measured: volume 30.28 Å³/atom (diffraction)."], "structure": {"cell": {"a": 5.494}, "sites": [["Cs", "1a", 0, 0, 0], ["Cd", "1b", 0.5, 0.5, 0.5], ["Br", "3c", 0, 0.5, 0.5]], "relaxed_in": "r²SCAN+rVV10", "before_relaxation": {"source": "a calculated one from the Materials Project", "space_group": "Pm-3m", "cell": {"a": 5.53}, "sites": [["Cs", "1a", 0, 0, 0], ["Cd", "1b", 0.5, 0.5, 0.5], ["Br", "3c", 0, 0.5, 0.5]]}}, "notes_on_the_results": {"notes": ["Through its 6 Br, Cd shares corners with 6 Cd (Cd–Br–Cd 180°). That count leaves out Cs.", "The crystal lies 18 meV per atom above another structure of this formula, one from the Materials Project in space group P6_3/mmc. That structure has a formation energy of −1.498 eV per atom and 33.5 Å³ per atom, and is listed with 10 atoms in its primitive cell. On its own mesh of k-points, that structure's gap is 3.5 eV in r²SCAN+rVV10. The Materials Project or the COD lists a sample in that space group.", "The relaxed crystal is itself among the listed phases, one from the Materials Project, and the Materials Project or the COD lists a sample in its space group.", "No moments survive from a start with parallel spins.", "The band gap is indirect, from R to Γ. The least direct gap lies at Γ."]}, "run_times": {"relaxation_and_ground_state": ["r²SCAN+rVV10 single point, 2 runs (5 atoms): 7 s (256 k-points) and 12 s (54 k-points, spin-polarised) on 4 vCPUs (AMD EPYC).", "r²SCAN+rVV10 relaxation (5 atoms, 54 k-points, 4 steps): 11 s on 4 vCPUs (AMD EPYC).", "r²SCAN+rVV10 single point with band energies, 2 runs (5 atoms, 54 k-points): 7 s (bands at 36 k-points) and 7 s (bands at 10 k-points) on 4 vCPUs (AMD EPYC).", "Together these used 2.9 vCPU-minutes."]}}